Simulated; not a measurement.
{"formula": "SnPO3F", "space_group": "P2_1/c", "property": "vacancy", "of": {"defect": "O vacancy", "site": ["O", "4e", 0.2132, 0.7302, 0.7071], "charge": 0}, "method": {"name": "r²SCAN+rVV10 supercell, relaxed in a fixed cell", "program": "dft", "known_error": "In 25 pure metals the vacancy's energy was 0.3 eV from the measured one on average and up to 1.1 eV off, and O's in twelve oxides 0.8 eV and up to 1.9; no alloy or metallic compound was checked, and of magnetic compounds only two oxides, whose O vacancies were 0.3 and 0.9 eV too high."}, "notes": ["It is in a supercell of 96 atoms that repeats every 10.3 Å.", "In the compound the chemical potential of O is at most its element's, and wherever it is lower, the vacancy costs less by as much.", "Only the neutral defect was calculated, though in a crystal with a gap a charged one may cost less.", "An element's sites are numbered in the order in which the structure lists them.", "The values leave out spin–orbit coupling.", "The remaining notes are on the crystal's structure and ground state.", "The gap in r²SCAN+rVV10 is typically 20 to 30% too narrow, by our tests."], "structure": {"cell": {"a": 4.623, "b": 12.443, "c": 6.099, "beta": 98.1}, "sites": [["Sn", "4e", 0.0289, 0.1249, 0.2655], ["P", "4e", 0.4029, 0.6483, 0.8419], ["O", "4e", 0.2132, 0.7302, 0.7071], ["O", "4e", 0.2401, 0.5752, 0.9829], ["O", "4e", 0.3138, 0.1948, 0.5387], ["F", "4e", 0.4998, 0.5718, 0.6614]], "relaxed_in": "r²SCAN+rVV10", "starting_structure": "a calculated one from the Materials Project"}, "values": {"formation_energy_with_its_atom_put_in_its_element_eV": 4.34, "the_same_with_no_atom_moved_eV": 4.93, "element_as": "O₂ molecules", "change_of_net_moment_muB": 0.0}, "ground_state": {"method": "r²SCAN+rVV10", "program": "dft", "energy_above_hull_meV_per_atom": 0, "magnetic_order": "none"}, "notes_on_the_results": {"notes": ["Of the sites that DFT relaxed, the cheapest is O1.", "Relaxing moves the nearest atom, P, by 0.34 Å inwards. The distances that shorten by 0.4 Å or more, to under 3.6 Å, are 1 P–Sn from 3.47 to 2.88 Å, 1 F–P from 3.99 to 3.48 Å and 1 F–O from 3.80 to 3.27 Å.", "The crystal's gap in r²SCAN+rVV10 is 3.68 eV, and the vacancy leaves no level deep in it, and no free electrons or holes. Its filled levels lie in the valence band or near it, so any electrons that it frees lie that low, which doesn't rule out a deep donor.", "A learned potential (PET-OMat) gave DFT its first guesses, and found no other low minimum by pushing the atoms around this vacancy. From the undistorted crystal, DFT reached the same energy. Also relaxed: O3, 0.13 eV higher (its largest move is O's 0.38 Å and its shortest new contact is P–Sn at 2.86 Å); O2, 0.15 eV higher (its largest move is F's 0.33 Å and its shortest new contact is P–Sn at 2.82 Å)."]}, "run_times": {"this_property": ["The learned potential PET-OMat, relaxations of a supercell with a vacancy (95 atoms, 3 defect positions): 3.2 min on 16 vCPUs (AMD EPYC).", "r²SCAN+rVV10 relaxation in a fixed cell, 7 runs (6 k-points): from 34 s (95 atoms, 6 steps) to 48 s (95 atoms, 9 steps) on 16 vCPUs (AMD EPYC), summing to 5.0 min.", "r²SCAN+rVV10 single point, 19 runs: from 10 s (24 atoms, 64 k-points) to 64 s (95 atoms, 16 k-points) on 16 vCPUs (AMD EPYC), summing to 12 min.", "r²SCAN+rVV10 single point (24 atoms, 24 k-points): 16 s on 4 vCPUs (AMD EPYC).", "Together these used 5.4 vCPU-hours.", "Its runs, timed or not, include those on the perfect crystal, but not any shared ones behind its element's energy."]}}